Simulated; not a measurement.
{"formula": "Ba4Au3Si20", "space_group": "Pm-3n", "property": "phonon spectrum", "method": {"name": "harmonic phonons by finite displacements in r²SCAN", "program": "The DFT code for the forces and phonopy 4.13 for the interpolation, with our own scripts for the force constants and sums", "known_error": "In our tests on crystals that r²SCAN makes metals without moments, the entropy at 298 K was typically 2% from the measured one and at worst 13% too low (13 crystals), the highest optical frequency at Γ, without any longitudinal shift, typically 4% and at worst 14% (14), and the zone's boundary wasn't tested."}, "notes": ["The force constants are from frozen waves at 4 distinct wavevectors, on a superlattice that is at least 20 Å across.", "The electrons are smeared by 0.15 eV, which weakens any anomaly that comes from the Fermi surface.", "The sums over the modes are given whether or not the crystal survives to each temperature, and leave out anharmonicity, thermal expansion and the electrons' part.", "The k-points can move a metal's low modes far: in our tests a denser mesh raised one by half in one metal, and made a large imaginary one real in another.", "An instability that the Fermi surface causes between the calculated wavevectors could be missed, as could a weak one to a uniform strain.", "The Debye temperature is that of a Debye spectrum with the same mean frequency, and can lie far from the usual one, which rests on the sound waves.", "The dispersion's lines are in the reciprocal axes of the conventional cell, and run from Γ up to the wave that doubles the primitive cell. A point with * is interpolated, which is least sure for the lowest branches, and can make a real mode imaginary. Only the lowest and the highest modes are listed, and … stands for the rest.", "The values leave out spin–orbit coupling."], "structure": {"cell": {"a": 10.456}, "sites": [["Ba", "2a", 0, 0, 0], ["Ba", "6c", 0.25, 0, 0.5], ["Au", "6d", 0.25, 0.5, 0], ["Si", "16i", 0.1837, 0.1837, 0.1837], ["Si", "24k", 0, 0.1172, 0.3049]], "relaxed_in": "r²SCAN", "starting_structure": "a calculated one from the Materials Project"}, "values": {"has_imaginary_modes": false, "highest_frequency_cm-1": 429, "optical_frequencies_at_gamma_cm-1": [49, 49, 49, 52, 52, 52, 57, 57, 57, 59, 59, 59, 72, 72, 72, 73, 73, 75, 75, 77, 78, 78, 78, 78, 78, 78, 78, 78, 78, 80, 80, 80, 81, 93, 93, 93, 100, 100, 100, 105, 105, 105, 139, 139, 139, 143, 143, 151, 151, 151, 164, 164, 164, 170, 170, 170, 177, 177, 177, 181, 181, 181, 181, 181, 181, 183, 186, 186, 193, 193, 193, 215, 215, 224, 224, 224, 228, 228, 228, 253, 253, 253, 262, 262, 262, 272, 272, 272, 274, 274, 274, 308, 308, 308, 313, 313, 320, 321, 321, 321, 322, 322, 322, 331, 331, 336, 336, 336, 341, 341, 349, 350, 350, 350, 350, 351, 351, 351, 363, 372, 372, 372, 375, 375, 375, 382, 382, 382, 387, 387, 388, 388, 388, 399, 399, 399, 403, 403, 403, 407, 407, 408, 408, 409, 409, 411, 411, 411, 416, 416, 416, 423, 425, 426, 426, 426, 428, 428, 428], "frequencies_at_zone_boundary_cm-1": {"X": [43, 43, 49, 49, 50, 50, 52, 52, 52, 52, 54, 54, 57, 57, 62, 62, 71, 71, 72, 72, 74, 74, 75, 75, 76, 76, 76, 76, 78, 78, 79, 79, 82, 82, 83, 83, 99, 99, 102, 102, 102, 102, 112, 112, 113, 113, 129, 129, 149, 149, 151, 151, 157, 157, 159, 159, 169, 169, 169, 169, 172, 172, 174, 174, 180, 180, 183, 183, 190, 190, 192, 192, 205, 205, 208, 208, 219, 219, 223, 223, 230, 230, 258, 258, 260, 260, 262, 262, 272, 272, 272, 272, 274, 274, 308, 308, 309, 309, 312, 312, 319, 319, 326, 326, 327, 327, 335, 335, 336, 336, 336, 336, 346, 346, 348, 348, 349, 349, 351, 351, 352, 352, 372, 372, 373, 373, 379, 379, 380, 380, 380, 380, 391, 391, 391, 391, 399, 399, 399, 399, 401, 401, 405, 405, 408, 408, 410, 410, 413, 413, 415, 415, 416, 416, 424, 424, 425, 425, 426, 426, 429, 429], "M": [44, 48, 49, 49, 50, 52, 52, 52, 53, 53, 55, 58, 58, 63, 66, 66, 66, 67, 70, 70, 72, 73, 73, 73, 75, 76, 79, 80, 80, 80, 80, 80, 81, 83, 87, 87, 98, 98, 98, 101, 102, 103, 103, 124, 126, 129, 134, 134, 134, 136, 136, 144, 148, 160, 163, 163, 168, 174, 174, 174, 176, 176, 176, 179, 181, 182, 182, 184, 184, 184, 186, 195, 196, 196, 211, 211, 217, 217, 222, 222, 228, 230, 250, 256, 263, 264, 264, 267, 267, 267, 271, 273, 274, 282, 306, 306, 307, 307, 308, 316, 322, 324, 325, 332, 333, 335, 335, 337, 337, 338, 338, 338, 341, 341, 341, 346, 346, 349, 351, 351, 353, 353, 371, 374, 374, 374, 374, 377, 379, 381, 383, 383, 386, 392, 394, 395, 395, 398, 398, 398, 401, 401, 403, 407, 409, 411, 411, 411, 413, 414, 414, 414, 417, 417, 421, 424, 425, 426, 426, 427, 427, 427], "R": [46, 46, 46, 46, 46, 46, 50, 50, 50, 50, 62, 62, 65, 65, 65, 65, 65, 65, 71, 71, 71, 71, 71, 71, 80, 80, 80, 80, 80, 80, 80, 80, 80, 80, 90, 90, 100, 100, 100, 100, 100, 100, 120, 120, 120, 120, 120, 120, 144, 144, 144, 144, 144, 144, 170, 170, 170, 170, 173, 173, 173, 173, 173, 173, 186, 186, 186, 186, 186, 186, 205, 205, 205, 205, 205, 205, 206, 206, 218, 218, 218, 218, 260, 260, 260, 260, 260, 260, 276, 276, 276, 276, 276, 276, 300, 300, 316, 316, 316, 316, 316, 316, 338, 338, 338, 338, 338, 338, 338, 338, 338, 338, 341, 341, 341, 341, 341, 341, 343, 343, 356, 356, 373, 373, 373, 373, 373, 373, 384, 384, 384, 384, 384, 384, 396, 396, 396, 396, 401, 401, 401, 401, 401, 401, 413, 413, 413, 413, 413, 413, 414, 414, 414, 414, 425, 425, 425, 425, 425, 425, 426, 426]}, "dispersion_cm-1": {"(ζ, 0, 0)": {"ζ = 0": [0, 0, 0, 49, 49, 49, 52, 52, 52, 57, 57, 57, 59, 59, 59, 72, 72, 72, 73, 73, 75, 75, 77, 78, 78, 78, 78, 78, 78, 78, 78, 78, 80, 80, 80, 81, 93, 93, 93, 100, 100, 100, "…", 416, 416, 416, 423, 425, 426, 426, 426, 428, 428, 428], "ζ = 1/4*": [25, 25, 39, 49, 51, 51, 51, 52, 52, 56, 56, 57, 58, 58, 60, 67, 67, 71, 73, 74, 74, "…", 425, 426, 426, 426, 427, 429, 429], "ζ = 1/2": [43, 43, 49, 49, 50, 50, 52, 52, 53, 53, 54, 54, 57, 57, 62, 62, 71, 71, 71, 71, 74, 74, 75, 75, 76, 76, 76, 76, 79, 79, "…", 416, 416, 424, 424, 425, 425, 426, 426, 429, 429]}, "(ζ, ζ, 0)": {"ζ = 0": [0, 0, 0, 49, 49, 49, 52, 52, 52, 57, 57, 57, 59, 59, 59, 72, 72, 72, 73, 73, 75, 75, 77, 78, 78, 78, 78, 78, 78, 78, 78, 78, 80, 80, 80, 81, 93, 93, 93, 100, 100, 100, "…", 416, 416, 416, 423, 425, 426, 426, 426, 428, 428, 428], "ζ = 1/4*": [30, 35, 49, 50, 50, 51, 51, 52, 52, 53, 55, 58, 58, 58, 64, 67, 69, 70, "…", 426, 427, 427, 428, 428], "ζ = 1/2": [44, 48, 49, 49, 50, 52, 52, 52, 53, 53, 55, 58, 58, 63, 66, 66, 66, 67, 70, 70, 72, "…", 424, 425, 426, 426, 427, 427, 427]}, "(ζ, ζ, ζ)": {"ζ = 0": [0, 0, 0, 49, 49, 49, 52, 52, 52, 57, 57, 57, 59, 59, 59, 72, 72, 72, 73, 73, 75, 75, 77, 78, 78, 78, 78, 78, 78, 78, 78, 78, 80, 80, 80, 81, 93, 93, 93, 100, 100, 100, "…", 416, 416, 416, 423, 425, 426, 426, 426, 428, 428, 428], "ζ = 1/4*": [37, 37, 50, 50, 50, 51, 51, 51, 53, 53, 56, 58, 58, 59, 67, 68, 70, 70, 70, 72, 72, 74, 74, "…", 422, 425, 425, 425, 427, 427, 427, 427], "ζ = 1/2": [46, 46, 46, 46, 46, 46, 50, 50, 50, 50, 62, 62, 65, 65, 65, 65, 65, 65, 71, 71, 71, 71, 71, 71, 80, 80, 80, 80, 80, 80, 80, 80, 80, 80, 90, 90, 100, 100, 100, 100, 100, 100, 120, 120, 120, 120, 120, 120, 144, 144, 144, 144, 144, 144, 170, 170, 170, 170, 173, 173, 173, 173, 173, 173, 186, 186, 186, 186, 186, 186, 205, 205, 205, 205, 205, 205, "…", 401, 401, 401, 401, 401, 401, 413, 413, 413, 413, 413, 413, 414, 414, 414, 414, 425, 425, 425, 425, 425, 425, 426, 426]}}, "density_of_states": {"bin_width_cm-1": 25, "percent_of_modes": [0, 3, 12, 9, 5, 4, 6, 7, 4, 1, 7, 1, 5, 10, 5, 9, 10, 3]}, "mean_frequency_cm-1": 238, "mean_frequency_by_element_cm-1": {"Ba": 72, "Au": 90, "Si": 293}, "debye_temperature_of_the_mean_frequency_K": 456, "widest_gap_cm-1": 20, "branch_groups": [{"branches": 82, "range_cm-1": [0, 230], "kinetic_energy_percent": {"Si": 50, "Ba": 29, "Au": 21}}, {"branches": 12, "range_cm-1": [250, 282], "kinetic_energy_percent": {"Si": 96}}, {"branches": 28, "range_cm-1": [300, 363], "kinetic_energy_percent": {"Si": 99}}, {"branches": 40, "range_cm-1": [371, 429], "kinetic_energy_percent": {"Si": 100}}], "zero_point_energy_meV_per_atom": 44.2, "vibrational_free_energy_meV_per_atom": {"50 K": 44, "100 K": 40, "200 K": 25, "298 K": 0, "600 K": -117, "1000 K": -329}, "vibrational_entropy_J_per_K_mol_atoms": {"50 K": 3.5, "100 K": 9.4, "200 K": 20.2, "298 K": 28.4, "600 K": 44.6, "1000 K": 57.0}, "isochoric_heat_capacity_J_per_K_mol_atoms": {"50 K": 5.9, "100 K": 11.8, "200 K": 19.0, "298 K": 21.8, "600 K": 24.1, "1000 K": 24.6}, "isochoric_specific_heat_at_298_K_J_per_g_K": 0.347, "mean_on_site_force_constant_N_per_m": {"Ba": 50, "Au": 121, "Si": 160}, "rms_displacement_along_one_axis_at_298_K_Å": {"Ba": 0.117, "Au": 0.082, "Si": 0.082}, "rms_displacement_along_one_axis_at_0_K_Å": {"Ba": 0.044, "Au": 0.033, "Si": 0.05}}, "ground_state": {"method": "r²SCAN", "program": "dft", "energy_above_hull_meV_per_atom": 0, "magnetic_order": "none"}, "notes_on_the_results": {"notes": ["The zone's boundary is listed only where a wave doubles the cell. The softest mode there has 46% of its kinetic energy on Ba, 34% on Au and 20% on Si, and moves the atoms mostly across the wavevector. Ba moves furthest."]}, "run_times": {"this_property": ["r²SCAN single point, 39 runs: from 36 s (54 atoms, 128 k-points) to 14 min (108 atoms, 64 k-points) on 16 vCPUs, summing to 3.9 h.", "phonopy, phonon spectrum and thermal properties from given force constants (54 atoms): 2 s on 4 vCPUs (Intel Xeon).", "phonopy, phonon density of states from given force constants (54 atoms): 2 s on 4 vCPUs (Intel Xeon).", "phonopy, phonon dispersion from given force constants (54 atoms): 2 s on 4 vCPUs (Intel Xeon).", "Together these used 63 vCPU-hours."]}}